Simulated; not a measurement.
{"formula": "C2H6N4O4PRb", "space_group": "Fdd2", "property": "surface energy and band edges", "of": {"face": "(1 1 0)", "termination": "H, with O (out of O2H2) at 0.29 Å, N at 0.88 Å, C (out of CH) at 1.06 Å, H at 1.39 Å, H (out of CH) at 1.51 Å, H at 1.89 Å, ON at 2.11 Å, OH2 (out of O2H2) at 2.25 Å, 2 N at 2.47 Å and O at 2.74 Å beneath it as cut"}, "method": {"name": "r²SCAN+rVV10 on a slab, with HSE06 for the band edges that are marked so", "program": "dft", "known_error": "In our tests on ten faces, ionisation energies were on average 0.4 eV off in HSE06 and 0.8 in r²SCAN, and up to 1.1 and 1.7 too low (MgO), and seven faces' affinities 0.3 and 0.4 eV off on average, and up to 0.9 and 1.2; the surface energy is untested."}, "notes": ["The band edges are the crystal's own, and leave out the face's states in the gap.", "The cut isn't flat, but goes round some atoms.", "The cut breaks 8.8 Rb–O (2.89 to 3.00 Å) bonds per nm², besides 6.6 H···O (1.86 to 1.89 Å) hydrogen bonds, for the two new faces together.", "The slab is bare and stoichiometric. A learned potential (PET-OMat) chose its cut and starting positions, from which r²SCAN+rVV10 relaxed it, with its middle held. A reconstruction may have been missed.", "The remaining notes are on the crystal's structure and ground state.", "The gap in r²SCAN+rVV10 is typically 20 to 30% too narrow, by our tests."], "caution": "Some of these results are doubtful; see the notes after them.", "values": {"surface_energy_J_per_m2": 0.35, "ionisation_energy_eV": 6.87, "electron_affinity_eV": 0.93, "ionisation_energy_hse06_eV": 7.56, "electron_affinity_hse06_eV": 0.54, "gap_at_face_eV": 5.26, "filled_surface_states_above_valence_top_eV": 0.38, "empty_surface_states_below_conduction_bottom_eV": 0.3, "tensile_surface_stress_averaged_over_directions_N_per_m": 0.2, "outer_atoms_move_out_from_slab_middle_A": {"H": 0.08}}, "structure": {"cell": {"a": 10.609, "b": 12.538, "c": 11.061}, "sites": [["Rb", "8a", 0, 0, -0.0008], ["C", "16b", 0.0845, 0.1375, 0.7157], ["P", "8a", 0, 0, 0.3196], ["O", "16b", 0.0129, 0.3608, 0.2801], ["O", "16b", 0.0295, 0.1008, 0.253], ["N", "16b", 0.0984, 0.2978, 0.9512], ["N", "16b", 0.1247, 0.229, 0.6607], ["H", "16b", 0.0312, 0.2929, 0.8866], ["H", "16b", 0.0715, 0.2941, 0.6839], ["H", "16b", 0.1113, 0.4792, 0.2317]], "relaxed_in": "r²SCAN+rVV10", "starting_structure": "a calculated one from the Materials Project", "slab": {"atoms": 180, "thickness_A": 20.2, "surface_cell": {"a": 8.21, "b": 11.06, "gamma": 90.0}}}, "ground_state": {"method": "r²SCAN+rVV10", "program": "dft", "energy_above_hull_meV_per_atom": 21, "magnetic_order": "none"}, "notes_on_the_results": {"notes": ["The lowest of the face's empty states lies only 1.23 eV under the vacuum level, and so may reach well outside the face."]}, "run_times": {"this_property": ["The learned potential PET-OMat, first guess at the structure, which DFT may not use (36 atoms): 18 s on 4 vCPUs (Intel Xeon).", "The learned potential PET-OMat, screening and relaxations of candidate slabs, 5 runs: from 4.2 min (at most 128 atoms, 1 face) to 8.9 min (at most 128 atoms, 8 faces) on 16 vCPUs (AMD EPYC), summing to 31 min.", "r²SCAN+rVV10 relaxation in a fixed cell, 4 runs (cell with vacuum): from 49 s (72 atoms, 9 k-points, 7 steps) to 94 s (180 atoms, 4 k-points, 8 steps) on 16 vCPUs, summing to 4.4 min.", "r²SCAN+rVV10 single point, 12 runs: from 20 s (72 atoms, 4 k-points, cell with vacuum) to 5.3 min (180 atoms, 42 k-points, cell with vacuum) on 16 vCPUs (AMD EPYC), summing to 18 min.", "r²SCAN+rVV10 single point, 4 runs (36 atoms, 36 k-points): 17 to 23 s each on 4 vCPUs (AMD EPYC), summing to 82 s.", "r²SCAN+rVV10 single point with band energies, 2 runs (cell with vacuum): 75 s (108 atoms, 9 k-points, bands at 20 k-points) and 2.5 min (180 atoms, 6 k-points, bands at 14 k-points) on 16 vCPUs (AMD EPYC).", "r²SCAN+rVV10 single point with band energies, 2 runs (36 atoms, bands at 1 k-point): 12 s (16 k-points) and 17 s (3×3×3 k-mesh) on 4 vCPUs (AMD EPYC).", "HSE06 single point with band energies (36 atoms, 16 k-points, bands at 5 k-points): 37 s on 16 vCPUs (AMD EPYC).", "HSE06 single point, 2 runs (4 k-points, cell with vacuum): 50 s (72 atoms) and 1.9 min (108 atoms) on 16 vCPUs (AMD EPYC).", "Together these used 16 vCPU-hours.", "These runs were for 4 cuts of its faces together."]}}